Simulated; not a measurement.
{"formula": "SrPtH3", "space_group": "C2/c", "property": "spin–orbit splittings at the band edges", "method": {"name": "r²SCAN with spin–orbit coupling", "program": "dft", "known_error": "In our tests on 11 semiconductors with no atom heavier than tellurium, r²SCAN's split-off energies were typically 5% under the measured ones (in Carrier and Wei, arXiv:cond-mat/0403409), while its gaps are usually too narrow, and its spin splittings have had only one test against measurement (Sakano et al., arXiv:1205.3005)."}, "notes": ["The bands, and so the gap, were made self-consistent with spin–orbit coupling, with no atom moved.", "The crystal has an inversion, which with time reversal keeps every level twofold, so no band's spins are split.", "Coordinates of k are in the reciprocal axes of the conventional cell.", "The remaining notes are on the crystal's structure and ground state.", "The gap in r²SCAN is typically 20 to 30% too narrow, by our tests."], "values": {"r²SCAN_gap_without_the_coupling_eV": 1.74, "r²SCAN_gap_with_the_coupling_eV": 1.63, "valence_top_at": "near k = (0.47, 0.03, 0.2)", "conduction_bottom_at": "zone-boundary point k = (0, 1, 0)", "valence_spin_splitting_meV": 0, "valence_spin_splitting_coefficient_α_eV_Å": 0, "conduction_spin_splitting_meV": 0, "conduction_spin_splitting_coefficient_α_eV_Å": 0}, "structure": {"cell": {"a": 7.914, "b": 10.247, "c": 6.866, "beta": 110.41}, "sites": [["Sr", "4e", 0, 0.0889, 0.25], ["Sr", "4e", 0, 0.6578, 0.25], ["Pt", "8f", 0.1814, 0.3692, 0.3035], ["H", "8f", 0.0948, 0.1217, 0.634], ["H", "8f", 0.1718, 0.2584, 0.123], ["H", "8f", 0.1802, 0.4734, 0.4841]], "relaxed_in": "r²SCAN", "starting_structure": "a calculated one from the Open Quantum Materials Database"}, "ground_state": {"method": "r²SCAN", "program": "dft", "energy_above_hull_meV_per_atom": 12, "magnetic_order": "none"}, "notes_on_the_results": {"notes": ["Without the coupling, neither edge is a threefold level that lies clear of the other bands, so no split-off energy is given."]}, "run_times": {"this_property": ["r²SCAN+SOC single point with band energies (20 atoms, 45 k-points, with a search for the band edges over many further k-points): 27 s on 16 vCPUs (Intel Xeon)."]}}